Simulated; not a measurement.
{"material": "amorphous SiO₂/largely crystalline HfO₂ with an oxide layer of 50% Ba and 50% Ga", "family": "dipole layers between amorphous silica and largely crystalline hafnia", "design": {"dopant": "Ga", "codopant": "Ba", "share": 50}, "added_cations_1e14_per_cm2": {"Ba": 3.63, "Ga": 3.63}, "method": "Learned potentials made this structure. NEP89 quenched the two films, and PET-MAD relaxed them, and then, with every mass set to 25 u, melted the middle of the stack at 5000 K, held it at 3200 K for 4.5 ps, cooled it to 1400 K in 9 ps and then to 100 K, and relaxed it. r²SCAN at 500 eV (PAW, Γ point, dipole correction) then relaxed it for up to 12 steps, towards 0.12 eV/Å. Atoms tagged 0 stayed where the potentials put them, and those tagged 2 moved as one body. The undoped stacks' and crystalline oxides' values were calculated beforehand in the DFT code, with the same PAW files. A threshold shift is the vacuum step of a blank, which is the same stack with a layer of HfO₂, less this stack's.", "check_against_measurements": "This method missed its check: for six elements, differences between mean shifts were 0.32 V off, where 0.25 was allowed and predicting no change gives 0.44. That supports a large change's direction, and not its size. The other quantities are unchecked. No measured shift was compared for Ba. No measured shift was compared for Ga.", "limits": "There is no silicon channel, gate metal or fixed charge, and the layer was put at the interface by hand. The potentials have no explicit long-range electrostatics. PET-MAD's energies favour large dipoles more than r²SCAN's do, so it probably exaggerates differences between layers. The slab's free faces can set its gap. The melt's height is fixed by an assumed volume for each oxide, which the added thickness mostly repeats.", "note": "This is one small glass. Its step scatters from glass to glass by 0.6 to 1.2 V, depending on the layer, so only the mean of many is a prediction. A state's shares are as the DFT code divides it among the atoms, and another division would give other shares.", "zero_of_the_shifts": "The blank only adds HfO₂ to HfO₂, which should shift nothing, yet its vacuum step lies 0.26 ± 0.05 V from that of the stack with no layer, for an unknown cause. So the zero of these shifts is unsure by about that much, and those from the blank were mostly more negative than the measured ones.", "threshold_shift_of_all_cells_V": {"mean": -0.695, "standard_error": 0.082, "cells": 128, "mean_from_the_stack_with_no_layer": -0.43}, "r2SCAN": {"vacuum_step_hafnia_less_silica_eV": -1.144, "slab_gap_eV": 3.855, "highest_filled_state_shares": {"O": 0.92, "Si": 0.05, "Hf": 0.0, "Ba": 0.03, "Ga": 0.0}, "lowest_empty_state_shares": {"O": 0.4, "Si": 0.0, "Hf": 0.6, "Ba": 0.0, "Ga": 0.0}, "threshold_shift_V": -0.647, "largest_force_left_eV_per_angstrom": 0.109, "dopants": {"Ba": {"effective_coordination_number": 5.88, "oxygen_bond_angstrom": 2.773, "share_of_its_oxygens_on_Si": 0.3, "share_of_its_oxygens_on_Hf": 0.6}, "Ga": {"effective_coordination_number": 4.07, "oxygen_bond_angstrom": 1.872, "share_of_its_oxygens_on_Si": 0.13, "share_of_its_oxygens_on_Hf": 0.73}}, "Si_O_Si_bridges": 46, "oxygens_on_one_Si": 4, "O_O_bonds": 0}, "structure_from_the_learned_potentials": {"cell_angstrom": [10.5, 10.5, 29.0], "elements": "O O Si O Si O Si O O O O Si O Si O O Si O O O O O O Si O O O O Si O O O Si Si Si O O Si O O Si O Si O O Si Si O O Si O Si Si O Si Si O O O O O O O O O O O Si O O Si Si Hf O O Hf O Hf Hf O O O O O O Hf O Hf O O O O O Hf Hf O Hf Hf O O Hf Hf O O Hf Hf Hf O O Hf O Hf O O O O O O Hf Hf O O O Hf O Hf O O O O O O O O O O O O Hf O O O Hf Hf Ba Ba Ga Ga O Ba Ga O O O O O O Ga O O O Ba", "tags": "111000110001001010101111110011110111101001001100010100001011100110110101222222112212222211212222122111211211212111222212121211211121111121121121111111111111111111", "positions_angstrom": [[6.491, 2.192, 10.054], [3.267, 5.862, 9.74], [0.492, 6.372, 10.771], [10.055, 2.446, 8.928], [4.059, 4.326, 5.978], [10.076, 6.903, 7.77], [3.318, 6.443, 11.262], [6.405, 2.484, 14.864], [9.13, 8.247, 5.892], [6.52, 6.773, 7.733], [8.006, 0.011, 5.824], [4.501, 9.004, 10.426], [5.602, 4.932, 5.912], [1.937, 6.441, 5.67], [1.092, 7.458, 9.716], [5.473, 0.71, 6.561], [6.18, 5.412, 11.891], [7.048, 4.171, 7.965], [7.01, 6.763, 12.148], [9.766, 10.467, 7.676], [9.328, 0.37, 10.157], [5.416, 7.967, 9.633], [3.479, 9.744, 9.436], [2.926, 0.776, 9.409], [4.714, 3.76, 9.431], [9.671, 6.766, 11.633], [3.003, 5.303, 5.132], [2.064, 6.485, 7.296], [0.245, 0.108, 10.992], [6.516, 4.353, 13.072], [2.019, 3.483, 9.457], [4.561, 5.638, 11.963], [3.913, 1.186, 6.405], [8.272, 7.672, 11.55], [6.313, 3.709, 9.394], [5.491, 10.165, 11.1], [1.786, 6.157, 11.801], [9.46, 9.825, 6.186], [6.775, 4.801, 10.503], [7.665, 1.368, 8.018], [1.809, 9.397, 5.928], [7.967, 7.871, 9.918], [6.841, 5.403, 6.91], [6.835, 9.361, 7.937], [8.361, 8.872, 12.58], [0.415, 3.483, 9.887], [6.793, 7.977, 8.792], [0.389, 10.054, 5.402], [3.007, 0.001, 5.695], [5.439, 1.327, 10.976], [3.948, 2.685, 5.686], [3.305, 4.41, 9.027], [1.074, 7.456, 8.131], [0.328, 6.162, 5.365], [9.141, 1.09, 8.692], [9.542, 6.713, 6.243], [0.01, 0.918, 12.459], [3.537, 4.511, 7.459], [3.912, 1.552, 10.48], [5.798, 1.809, 12.497], [0.089, 5.079, 9.843], [3.166, 1.264, 7.85], [1.465, 8.93, 7.491], [0.055, 3.203, 11.451], [3.685, 8.033, 11.449], [2.218, 7.992, 5.166], [0.668, 9.209, 11.538], [6.834, 2.792, 13.345], [8.254, 5.712, 6.13], [1.428, 0.817, 10.032], [6.946, 0.243, 7.067], [10.03, 2.434, 12.783], [9.824, 8.821, 23.43], [2.82, 2.323, 21.862], [8.069, 4.727, 23.857], [8.073, 0.913, 22.342], [9.819, 2.326, 21.859], [4.571, 0.913, 22.345], [4.625, 5.363, 18.504], [7.994, 1.158, 20.277], [2.821, 7.571, 21.845], [1.072, 9.965, 23.862], [9.774, 0.712, 18.275], [8.075, 9.97, 23.863], [9.823, 5.044, 22.042], [6.323, 8.822, 23.434], [6.321, 10.298, 22.053], [1.074, 6.159, 22.325], [6.126, 4.335, 19.241], [3.21, 3.921, 18.761], [4.569, 9.969, 23.868], [5.807, 7.081, 18.209], [9.827, 7.572, 21.842], [2.823, 3.577, 23.443], [6.322, 3.58, 23.438], [8.07, 2.284, 23.814], [2.705, 2.28, 19.778], [9.821, 3.578, 23.441], [9.824, 10.298, 22.046], [0.851, 3.438, 19.653], [4.62, 10.473, 17.932], [10.004, 7.602, 19.542], [4.574, 2.282, 23.818], [8.956, 3.068, 16.355], [6.414, 8.176, 19.752], [1.072, 0.912, 22.341], [9.77, 2.068, 19.75], [1.119, 6.325, 20.209], [1.072, 7.523, 23.801], [1.104, 10.293, 18.031], [1.073, 4.721, 23.858], [1.238, 4.97, 18.473], [10.29, 8.718, 17.637], [4.552, 9.082, 19.858], [6.322, 5.045, 22.037], [8.075, 7.529, 23.796], [6.318, 2.324, 21.858], [2.824, 5.042, 22.044], [2.904, 7.897, 19.744], [8.073, 6.162, 22.323], [4.242, 5.409, 16.531], [4.574, 4.726, 23.859], [8.368, 8.82, 19.492], [2.822, 8.82, 23.433], [1.111, 1.001, 20.167], [8.413, 9.624, 17.471], [1.068, 2.278, 23.815], [4.4, 6.413, 20.244], [0.948, 0.791, 16.195], [6.176, 1.893, 17.757], [6.324, 7.574, 21.844], [3.029, 9.004, 17.686], [1.07, 3.921, 16.742], [5.164, 7.747, 15.498], [8.047, 0.372, 15.968], [2.828, 1.113, 18.166], [4.576, 7.528, 23.796], [6.463, 9.648, 18.206], [6.51, 2.427, 19.666], [2.822, 10.296, 22.049], [1.156, 8.901, 19.723], [4.648, 1.485, 20.066], [4.573, 6.16, 22.324], [3.353, 7.317, 16.324], [9.661, 5.512, 15.516], [6.389, 9.71, 14.216], [7.439, 2.06, 16.348], [0.119, 2.414, 15.959], [8.024, 6.404, 20.089], [0.237, 9.124, 13.94], [7.993, 5.163, 18.666], [8.385, 2.488, 12.958], [9.935, 5.933, 18.24], [2.682, 6.511, 18.195], [8.445, 3.451, 19.205], [7.444, 5.442, 16.901], [7.981, 8.139, 16.155], [6.552, 7.012, 16.475], [4.616, 0.308, 16.075], [1.831, 7.334, 15.224], [0.207, 2.992, 14.136], [3.683, 2.718, 15.914]]}, "structure_after_r2SCAN": {"cell_angstrom": [10.5, 10.5, 29.0], "elements": "O O Si O Si O Si O O O O Si O Si O O Si O O O O O O Si O O O O Si O O O Si Si Si O O Si O O Si O Si O O Si Si O O Si O Si Si O Si Si O O O O O O O O O O O Si O O Si Si Hf O O Hf O Hf Hf O O O O O O Hf O Hf O O O O O Hf Hf O Hf Hf O O Hf Hf O O Hf Hf Hf O O Hf O Hf O O O O O O Hf Hf O O O Hf O Hf O O O O O O O O O O O O Hf O O O Hf Hf Ba Ba Ga Ga O Ba Ga O O O O O O Ga O O O Ba", "tags": "111000110001001010101111110011110111101001001100010100001011100110110101222222112212222211212222122111211211212111222212121211211121111121121121111111111111111111", "positions_angstrom": [[6.475, 2.167, 10.012], [3.318, 5.867, 9.725], [0.519, 6.338, 10.744], [10.055, 2.446, 8.928], [4.059, 4.326, 5.978], [10.076, 6.903, 7.77], [3.34, 6.422, 11.257], [6.514, 2.394, 14.756], [9.13, 8.247, 5.892], [6.52, 6.773, 7.733], [8.006, 0.011, 5.824], [4.496, 8.994, 10.42], [5.602, 4.932, 5.912], [1.937, 6.441, 5.67], [1.129, 7.427, 9.706], [5.473, 0.71, 6.561], [6.203, 5.414, 11.883], [7.048, 4.171, 7.965], [7.032, 6.778, 12.1], [9.766, 10.467, 7.676], [9.31, 0.339, 10.129], [5.443, 7.961, 9.664], [3.492, 9.717, 9.403], [2.91, 0.74, 9.385], [4.713, 3.737, 9.43], [9.686, 6.695, 11.601], [3.003, 5.303, 5.132], [2.064, 6.485, 7.296], [0.235, 0.029, 10.932], [6.58, 4.361, 13.055], [2.032, 3.486, 9.431], [4.584, 5.631, 11.97], [3.913, 1.186, 6.405], [8.318, 7.636, 11.468], [6.311, 3.699, 9.384], [5.468, 10.173, 11.09], [1.808, 6.088, 11.762], [9.46, 9.825, 6.186], [6.773, 4.788, 10.491], [7.665, 1.368, 8.018], [1.809, 9.397, 5.928], [8.012, 7.824, 9.85], [6.841, 5.403, 6.91], [6.835, 9.361, 7.937], [8.439, 8.884, 12.419], [0.433, 3.485, 9.845], [6.793, 7.977, 8.792], [0.389, 10.054, 5.402], [3.007, 0.001, 5.695], [5.403, 1.334, 10.937], [3.948, 2.685, 5.686], [3.32, 4.41, 9.024], [1.074, 7.456, 8.131], [0.328, 6.162, 5.365], [9.141, 1.09, 8.692], [9.542, 6.713, 6.243], [0.006, 0.846, 12.37], [3.537, 4.511, 7.459], [3.868, 1.534, 10.462], [5.726, 1.882, 12.433], [0.095, 5.073, 9.79], [3.166, 1.264, 7.85], [1.465, 8.93, 7.491], [0.104, 3.19, 11.4], [3.686, 8.02, 11.445], [2.218, 7.992, 5.166], [0.677, 9.134, 11.462], [6.861, 2.776, 13.248], [8.254, 5.712, 6.13], [1.407, 0.762, 9.974], [6.946, 0.243, 7.067], [10.016, 2.354, 12.649], [9.936, 8.474, 22.986], [2.932, 1.976, 21.417], [8.181, 4.38, 23.412], [8.185, 0.566, 21.897], [9.93, 1.979, 21.414], [4.683, 0.566, 21.9], [4.738, 5.026, 18.035], [8.105, 0.808, 19.833], [2.933, 7.224, 21.4], [1.184, 9.618, 23.418], [9.881, 0.341, 17.872], [8.187, 9.623, 23.418], [9.934, 4.697, 21.598], [6.435, 8.475, 22.99], [6.433, 9.951, 21.608], [1.186, 5.812, 21.88], [6.244, 3.983, 18.704], [3.335, 3.601, 18.399], [4.681, 9.622, 23.423], [5.899, 6.729, 17.709], [9.939, 7.225, 21.398], [2.935, 3.23, 22.998], [6.434, 3.233, 22.993], [8.182, 1.937, 23.369], [2.819, 1.934, 19.345], [9.932, 3.231, 22.996], [9.936, 9.951, 21.602], [0.969, 3.083, 19.261], [4.758, 10.168, 17.545], [10.108, 7.262, 19.108], [4.686, 1.935, 23.374], [9.096, 2.731, 16.285], [6.502, 7.782, 19.292], [1.184, 0.565, 21.896], [9.872, 1.735, 19.312], [1.246, 5.991, 19.784], [1.184, 7.176, 23.356], [1.228, 9.952, 17.674], [1.184, 4.374, 23.414], [1.387, 4.628, 18.117], [10.403, 8.371, 17.206], [4.672, 8.754, 19.425], [6.434, 4.698, 21.592], [8.187, 7.182, 23.351], [6.429, 1.977, 21.413], [2.936, 4.695, 21.6], [3.032, 7.564, 19.306], [8.185, 5.815, 21.878], [4.303, 5.04, 16.082], [4.686, 4.379, 23.414], [8.466, 8.46, 19.06], [2.934, 8.473, 22.988], [1.22, 0.642, 19.714], [8.514, 9.284, 17.063], [1.18, 1.932, 23.37], [4.567, 6.098, 19.79], [1.032, 0.468, 15.802], [6.295, 1.44, 17.447], [6.436, 7.228, 21.399], [3.136, 8.666, 17.277], [1.247, 3.578, 16.411], [5.263, 7.382, 15.048], [8.171, 0.079, 15.579], [2.934, 0.783, 17.734], [4.688, 7.181, 23.351], [6.562, 9.235, 17.734], [6.625, 2.119, 19.299], [2.934, 9.949, 21.604], [1.265, 8.546, 19.305], [4.749, 1.134, 19.658], [4.685, 5.814, 21.879], [3.454, 6.972, 15.899], [9.927, 5.312, 15.157], [6.382, 9.452, 13.922], [7.587, 1.739, 16.095], [0.216, 2.114, 15.736], [8.109, 6.055, 19.637], [0.222, 9.024, 13.896], [8.129, 4.814, 18.203], [8.374, 2.444, 12.753], [10.065, 5.573, 17.841], [2.814, 6.172, 17.773], [8.535, 3.163, 18.953], [7.622, 5.138, 16.442], [8.105, 7.828, 15.703], [6.686, 6.667, 15.99], [4.702, 0.001, 15.684], [1.869, 6.994, 14.887], [0.191, 2.884, 13.999], [3.717, 2.428, 15.474]]}, "run_times": ["melt and quench of 2 cells with the learned potential PET-MAD, 64 runs (162 atoms): 2,363 to 5,085 s each on 4 vCPUs (AMD EPYC, Intel Xeon).", "r²SCAN relaxation, 128 runs (162 atoms): 105 to 721 s each on 16 vCPUs (AMD EPYC, Intel Xeon).", "HSE06 single point, 4 runs (162 atoms): 420 to 1,134 s each on 16 vCPUs (AMD EPYC, Intel Xeon)."]}